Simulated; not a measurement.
{"formula": "La2PtCuSi4", "space_group": "Amm2", "property": "electric field gradients and quadrupole couplings", "method": {"name": "r²SCAN", "program": "dft", "known_error": "These runs use's own PAW data, which differ from the ground state's."}, "notes": ["The gradients are for atoms at rest. Vzz is the tensor's principal value of largest size. A coupling is the size of eQVzz/h, for the isotope's tabulated quadrupole moment Q (Stone, IAEA, INDC(NDS)-0833, 2021). A site's number counts its element's sites in the structure's order.", "Spin–orbit coupling is left out, which can move the gradients at and beside Pt. In our tests it moved some heavy elements' by next to nothing, and Bi's in Bi₂Se₃ by over half.", "We haven't compared a gradient at Pt with measurement, so the known error doesn't cover it."], "caution": "Some of these results are doubtful; see the notes after them.", "structure": {"cell": {"a": 4.189, "b": 4.329, "c": 16.976}, "sites": [["La", "2a", 0, 0, 0], ["La", "2b", 0.5, 0, 0.2108], ["Pt", "2a", 0, 0, 0.7908], ["Cu", "2b", 0.5, 0, 0.4321], ["Si", "2a", 0, 0, 0.3594], ["Si", "2a", 0, 0, 0.6466], ["Si", "2b", 0.5, 0, 0.5725], ["Si", "2b", 0.5, 0, 0.862]], "relaxed_in": "r²SCAN", "starting_structure": "a calculated one from the Open Quantum Materials Database"}, "values": {"sites": {"La1": {"Vzz_1e21_V_per_m2": -2.9, "asymmetry": 0.13, "isotope": "139La", "quadrupole_coupling_size_MHz": 14.5, "highest_NQR_line_MHz": 3.09}, "La2": {"Vzz_1e21_V_per_m2": 5.42, "asymmetry": 0.38, "isotope": "139La", "quadrupole_coupling_size_MHz": 27.0, "highest_NQR_line_MHz": 5.7}, "Pt": {"Vzz_1e21_V_per_m2": 4.2, "asymmetry": 0.47, "Vzz_axis": "along b"}, "Cu": {"Vzz_1e21_V_per_m2": 0.64, "asymmetry": 0.69, "isotope": "63Cu", "quadrupole_coupling_size_MHz": 3.39, "highest_NQR_line_MHz": 1.82}, "Si1": {"Vzz_1e21_V_per_m2": -4.25, "asymmetry": 0.35}, "Si2": {"Vzz_1e21_V_per_m2": 2.66, "asymmetry": 0.41}, "Si3": {"Vzz_1e21_V_per_m2": 3.56, "asymmetry": 0.05}, "Si4": {"Vzz_1e21_V_per_m2": 5.08, "asymmetry": 0.99}}}, "ground_state": {"method": "r²SCAN", "program": "dft", "energy_above_hull_meV_per_atom": 11, "magnetic_order": "none"}, "notes_on_the_results": {"notes": ["By Löwdin's projections in the DFT code, Pt's d orbitals hold 8.91 electrons, and dxy + dx²−y² − (dxz + dyz)/2 − dz² is +0.04, with z along the axis of Vzz. These counts move charge from anions to cations, so they compare only between sites with like neighbours, and to about 0.03 electron. A positive imbalance makes Vzz more positive, but uneven p orbitals, which aren't counted, often outweigh it.", "The gradient at Pt is what is left of large parts that cancel.", "At La1, La2, Cu, Si1, Si2, Si3 and Si4, a coarser mesh of k-points may change the gradient by up to a quarter, or by 0.04 × 10²¹ V/m² where it is small.", "Where the asymmetry is near 1, Vzz's sign and axis say little."]}, "run_times": {"this_property": ["r²SCAN single point with electric field gradients (8 atoms, 2,500 k-points): 2.0 min on 4 vCPUs (Intel Xeon).", "r²SCAN single point with electric field gradients on a coarser k-mesh as a check (8 atoms, 1,200 k-points): 40 s on 4 vCPUs (Intel Xeon).", "r²SCAN single point (8 atoms, 540 k-points): 38 s on 4 vCPUs (AMD EPYC).", "Together these used 13 vCPU-minutes."]}}